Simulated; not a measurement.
{"formula": "Ca2OSe", "space_group": "P4/nmm", "property": "lattice thermal conductivity", "of": {"temperature_K": 300}, "method": {"name": "harmonic phonons by finite displacements in r²SCAN", "program": "Our DFT code for the forces and phonopy 4.13 for the interpolation, with our own scripts for the force constants and sums", "known_error": "In our tests of r²SCAN, 11 of 136 crystals with a measured structure had an imaginary mode, and in 7 crystals whose lowest mode was at 20i to 73i cm⁻¹, VASP's lay within 9 cm⁻¹ of it."}, "notes": ["Wavevectors q are in the reciprocal axes of the conventional cell.", "The remaining notes are on the crystal's structure and ground state.", "The gap in r²SCAN is typically 20 to 30% too narrow, by our tests."], "structure": {"origin_choice": 2, "cell": {"a": 4.358, "c": 8.685}, "sites": [["Ca", "2a", 0.75, 0.25, 0], ["Ca", "2c", 0.25, 0.25, 0.3396], ["O", "2c", 0.25, 0.25, 0.0841], ["Se", "2c", 0.25, 0.25, 0.684]], "relaxed_in": "r²SCAN", "starting_structure": "a calculated one from the Alexandria database"}, "values": {"conductivity_W_per_m_K": null}, "ground_state": {"method": "r²SCAN", "program": "our DFT code", "energy_above_hull_meV_per_atom": 74, "magnetic_order": "none"}, "notes_on_the_results": {"notes": ["No conductivity was calculated, since the Boltzmann equation needs every phonon to be real.", "There are imaginary modes at 1 of the 8 wavevectors that were calculated. The lowest calculated mode is 41i cm⁻¹ at q = (1/4, 1/4, 0). It has 68% of its kinetic energy on Ca and 26% on Se. Ca moves furthest. So the crystal would distort at 0 K, unless zero-point motion prevents it. Heat can make such a structure stable, which harmonic phonons can't show."]}, "run_times": {"this_property": ["Our DFT code, r²SCAN single point, 9 runs (8 atoms, 128 k-points): 8 to 17 s each on 4 vCPUs (AMD EPYC), summing to 2.2 min.", "Our DFT code, r²SCAN single point, 24 runs: from 7 s (16 atoms, 64 k-points) to 46 s (32 atoms, 32 k-points) on 16 vCPUs, summing to 6.7 min.", "Our DFT code, r²SCAN DFPT permittivity and Born charges with their ground state (8 atoms, 100 k-points, further k-points of its own for the field's response): 21 s on 4 vCPUs (AMD EPYC).", "phonopy, phonon spectrum and thermal properties from given force constants (8 atoms): 2 s on 4 vCPUs (AMD EPYC).", "phonopy, phonon density of states from given force constants (8 atoms): 2 s on 4 vCPUs (AMD EPYC).", "Together these used 2.0 vCPU-hours."]}}